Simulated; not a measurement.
{"material": "CuPd(110) on ZnWO₄(010) (wolframite structure)", "family": "metal films on oxides and halides", "design": {"metal": "CuPd(110)", "substrate": "ZnWO4(010)"}, "interface": "CuPd(110) on ZnWO₄(010) (wolframite structure)", "metal_structure": "caesium chloride", "model": "A clean film on a clean face, at 0 K. It is strained to a common cell with at least six of its atoms to a layer, and never to a smaller one or a multiple of that, even where the two lattices match, so it usually meets the face at many different sites. The work of adhesion is the work to part them, or twice the metal's surface energy if that is less. The contact angle follows from it by the Young–Dupré equation.", "method": "r²SCAN+rVV10 with PAW at 450 eV, in the DFT code. The learned potential PET-MAD searched for the face's reconstruction and the film's placing, and DFT relaxed the lowest that it found, with the ceramic's lower half held and the film's outer layers rigid. There is no dipole correction. Each material's crystal and surface energy, and an insulator's band edges, were calculated once beforehand, and aren't among this design's timed runs.", "check_against_measurements": {"summary": "The work of adhesion was compared with published wetting, mostly read at second hand (Harding 1970, Ogino 1973, Li 1992, Gladkikh 2015, and others). Nearly all is of liquid drops, whose works were divided by 0.78, the median ratio of the liquids' measured tensions to the calculated surface energies. On 46 pairs, changes were 0.73 J/m² off, against 0.84 for predicting none, but changes of substrate alone were no better than predicting none, and Fe, Co and Ni on silica came out about 1 J/m² too low. So the least change is supported only for a change of metal. A single contact angle, fitted to all pairs, does better, at 0.60. Pairs that reacted in the laboratory were left out, though some are allowed here, such as Ti on MgO. The angle was not scored, and the height and the barrier are unchecked. Three pairs that were found later, on Y₂O₃ and BaTiO₃, were missed by 0.4 to 0.6 J/m², and leave those figures nearly as they are. Only 16 of the listed crystals were compared, so the rest are unchecked, as are films of Sb, Bi and compounds.", "properties": {"work of adhesion": {"bar": "missed, with an error in a change of 0.73 J/m² where at most 0.45 was allowed, and 73% of signs right where 80% were needed", "least_change_taken_as_resolved": "0.8 J/m²"}}, "failed": {"a work of adhesion's change between two substrates": "an error in a change of 0.68 J/m², against a bar of 0.45 and 0.60 for predicting no change"}}, "known_limit": "The work to part is the strained film's, while the metal's surface energy is the unstrained one. The contact angle, the cap on the work of adhesion and any interface energy therefore mix the two, and may be biased where the strain changes the film's area by over 5%, as it does in this cell. The size of that bias wasn't calculated.", "warnings": ["A barrier below about 1 eV may be no barrier at all, since r²SCAN's Fermi level stops near its own conduction edge, which lies up to 0.8 eV below HSE06's.", "There is no Hubbard U, and no spin unless the metal is a magnet, so electrons that pass to the oxide's cations are poorly described.", "The film is perfectly ordered, and none of its elements is let gather at a face. Its contact angle is only formal."], "caution": "Some of these results are doubtful; see the notes after them.", "work_of_adhesion_J_per_m2": 1.01, "work_to_part_J_per_m2": 1.01, "work_to_part_before_sides_relax_J_per_m2": 1.25, "work_to_part_by_PET_MAD_J_per_m2": 0.64, "given_back_as_sides_relax_J_per_m2": {"film": 0.02, "ceramic": 0.22}, "contact_angle_degrees": 119, "metal_surface_energy_J_per_m2": 1.95, "ceramic_surface_energy_mean_of_both_faces_J_per_m2": 0.68, "first_layer_above_highest_ceramic_atom_angstrom": 2.13, "first_layer_to_nearest_ceramic_atom": {"Cu–O": {"least_angstrom": 2.02, "mean_angstrom": 2.48, "film_atoms": 6, "film_atoms_near_the_least": 4, "near_means_within_angstrom": 0.35}, "Cu–Zn": {"least_angstrom": 2.97, "mean_angstrom": 3.09, "film_atoms": 6, "film_atoms_near_the_least": 6, "near_means_within_angstrom": 0.35}, "Cu–W": {"least_angstrom": 3.49, "mean_angstrom": 3.66, "film_atoms": 6, "film_atoms_near_the_least": 4, "near_means_within_angstrom": 0.35}, "Pd–O": {"least_angstrom": 2.26, "mean_angstrom": 2.84, "film_atoms": 6, "film_atoms_near_the_least": 2, "near_means_within_angstrom": 0.35}, "Pd–Zn": {"least_angstrom": 2.73, "mean_angstrom": 2.94, "film_atoms": 6, "film_atoms_near_the_least": 4, "near_means_within_angstrom": 0.35}, "Pd–W": {"least_angstrom": 3.63, "mean_angstrom": 3.85, "film_atoms": 6, "film_atoms_near_the_least": 4, "near_means_within_angstrom": 0.35}}, "in_the_top_angstrom_of_a_cell_of_the_bare_face": "2 O and 1 Zn", "area_angstrom2": 68.5, "film_principal_strains": [-0.0368, -0.0476], "angle_as_laid_between_film_shortest_in_plane_bond_and_face_shortest_repeat_degrees": 19.4, "k_mesh": [5, 2, 1], "electron_barrier_with_HSE06_edges_eV": 0.97, "ceramic_HSE06_gap_on_its_mesh_eV": 4.42, "barrier_range_over_the_middle_atoms_eV": 0.09, "barrier_definition": "The bulk's HSE06 conduction edge, lined up on the electrostatic potential at the slab's middle atoms, less the slab's r²SCAN+rVV10 Fermi level. The range is the span of those atoms' line-ups. That span is between single sites of a thin, relaxed slab, and isn't the mean's error. In 173 test designs the innermost atoms alone moved the mean by at most about 0.25 eV.", "bulk_HSE06_and_r2SCAN_edges_seconds_on_16_CPUs": 89, "crystals": ["ZnWO₄ is indexed in P2/c, with a = 4.657 Å, b = 5.696 Å, c = 4.901 Å, β = 90.5°, as DFT relaxed it. It started from the Crystallography Open Database's entry 1520641, which PET-MAD relaxed first.", "CuPd is indexed in Pm-3m, with a = 2.966 Å, as DFT relaxed it. It started from the Crystallography Open Database's entry 9008813, which PET-MAD relaxed first."], "structure_relaxed_by_PET_MAD": {"cell_angstrom": [[-4.901, 0.0, 0.0], [0.114, -13.971, 0.0], [0.0, 0.0, 29.717]], "elements": ["O", "O", "O", "O", "O", "O", "Zn", "Zn", "Zn", "W", "W", "W", "O", "O", "O", "O", "O", "O", "O", "O", "O", "O", "O", "O", "W", "W", "W", "Zn", "Zn", "Zn", "O", "O", "O", "O", "O", "O", "O", "O", "O", "O", "O", "O", "Zn", "Zn", "Zn", "W", "W", "W", "O", "O", "O", "O", "O", "O", "O", "O", "O", "O", "O", "O", "W", "W", "W", "Zn", "Zn", "Zn", "O", "O", "O", "O", "O", "O", "Pd", "Pd", "Pd", "Pd", "Pd", "Pd", "Cu", "Cu", "Cu", "Cu", "Cu", "Cu", "Pd", "Pd", "Pd", "Pd", "Pd", "Pd", "Cu", "Cu", "Cu", "Cu", "Cu", "Cu", "Pd", "Pd", "Pd", "Pd", "Pd", "Pd", "Cu", "Cu", "Cu", "Cu", "Cu", "Cu", "Pd", "Pd", "Pd", "Pd", "Pd", "Pd", "Cu", "Cu", "Cu", "Cu", "Cu", "Cu"], "positions_angstrom": [[-2.04, -8.113, 5.503], [-2.078, -3.456, 5.503], [-2.002, -12.769, 5.503], [-0.279, -5.847, 5.5], [-0.317, -1.19, 5.5], [-0.241, -10.504, 5.5], [-3.591, -9.308, 6.032], [-3.629, -4.651, 6.032], [-3.553, -13.964, 6.032], [-1.161, -6.977, 6.558], [-1.199, -2.32, 6.558], [-1.123, -11.633, 6.558], [-4.554, -8.014, 7.081], [-4.592, -3.357, 7.081], [-4.516, -12.67, 7.081], [-2.671, -5.949, 7.081], [-2.709, -1.292, 7.081], [-2.633, -10.606, 7.081], [-0.248, -5.97, 8.253], [-0.286, -1.313, 8.253], [-0.21, -10.627, 8.253], [-2.083, -7.998, 8.256], [-2.121, -3.341, 8.256], [-2.045, -12.655, 8.256], [-3.616, -6.988, 8.725], [-3.654, -2.331, 8.725], [-3.578, -11.645, 8.725], [-1.186, -4.659, 9.477], [-1.225, -0.002, 9.477], [-1.148, -9.316, 9.477], [-2.878, -5.79, 9.826], [-2.916, -1.134, 9.826], [-2.84, -10.447, 9.826], [-4.36, -8.18, 9.826], [-4.398, -3.523, 9.826], [-4.322, -12.837, 9.826], [-1.908, -8.176, 11.244], [-1.929, -3.524, 11.252], [-1.885, -12.828, 11.257], [-0.434, -5.787, 11.241], [-0.458, -1.133, 11.255], [-0.41, -10.439, 11.252], [-3.605, -9.311, 11.491], [-3.634, -4.655, 11.49], [-3.678, 0.001, 11.507], [-1.17, -6.981, 12.339], [-1.181, -2.341, 12.35], [-1.16, -11.624, 12.351], [-4.516, -7.992, 12.778], [-4.522, -3.336, 12.797], [-4.512, -12.647, 12.798], [-2.726, -5.966, 12.776], [-2.731, -1.311, 12.794], [-2.72, -10.619, 12.798], [-0.271, -5.937, 14.004], [-0.269, -1.294, 14.023], [-0.276, -10.596, 14.028], [-2.072, -8.02, 14.006], [-2.064, -3.357, 14.028], [-2.07, -12.656, 14.025], [-3.62, -6.975, 14.375], [-3.611, -2.31, 14.41], [-3.628, -11.632, 14.411], [-1.137, -4.644, 15.288], [-1.223, 0.014, 15.182], [-1.2, -9.307, 15.29], [-2.827, -5.825, 15.525], [-2.815, -1.152, 15.542], [-2.87, -10.483, 15.582], [-4.415, -8.123, 15.526], [-4.372, -3.463, 15.578], [-4.42, -12.794, 15.543], [-1.979, -8.102, 17.729], [-5.175, -19.809, 17.728], [-0.772, -10.476, 17.772], [-2.854, -15.12, 17.786], [-4.307, -12.792, 17.791], [-1.483, -17.434, 17.77], [-3.201, -10.424, 17.636], [-4.405, -8.216, 17.51], [-1.844, -12.792, 17.802], [-3.956, -17.486, 17.635], [-5.316, -15.122, 17.805], [-2.748, -19.693, 17.505], [-4.359, -9.276, 19.884], [-1.182, -6.968, 20.046], [-2.771, -11.62, 19.918], [-4.374, -16.288, 19.918], [-1.119, -13.951, 19.981], [-2.787, -18.629, 19.885], [-1.91, -9.334, 19.936], [-3.633, -6.966, 19.583], [-5.211, -11.628, 19.983], [-1.933, -16.273, 19.98], [-3.569, -13.955, 19.955], [-5.236, -18.574, 19.936], [-2.801, -8.13, 22.12], [-4.34, -19.772, 22.12], [-1.148, -10.458, 22.12], [-2.744, -15.115, 22.12], [-4.397, -12.787, 22.12], [-1.091, -17.444, 22.12], [-3.599, -10.458, 22.12], [-5.252, -8.13, 22.12], [-1.946, -12.787, 22.12], [-3.542, -17.444, 22.12], [-5.194, -15.115, 22.12], [-1.889, -19.772, 22.12], [-4.425, -9.294, 24.217], [-1.177, -6.966, 24.217], [-2.772, -11.622, 24.217], [-4.368, -16.279, 24.217], [-1.12, -13.951, 24.217], [-2.715, -18.608, 24.217], [-1.975, -9.294, 24.217], [-3.627, -6.966, 24.217], [-5.223, -11.622, 24.217], [-1.918, -16.279, 24.217], [-3.57, -13.951, 24.217], [-5.166, -18.608, 24.217]]}, "structure_relaxed_by_DFT": {"cell_angstrom": [[-4.901, 0.0, 0.0], [0.114, -13.971, 0.0], [0.0, 0.0, 29.717]], "elements": ["O", "O", "O", "O", "O", "O", "Zn", "Zn", "Zn", "W", "W", "W", "O", "O", "O", "O", "O", "O", "O", "O", "O", "O", "O", "O", "W", "W", "W", "Zn", "Zn", "Zn", "O", "O", "O", "O", "O", "O", "O", "O", "O", "O", "O", "O", "Zn", "Zn", "Zn", "W", "W", "W", "O", "O", "O", "O", "O", "O", "O", "O", "O", "O", "O", "O", "W", "W", "W", "Zn", "Zn", "Zn", "O", "O", "O", "O", "O", "O", "Pd", "Pd", "Pd", "Pd", "Pd", "Pd", "Cu", "Cu", "Cu", "Cu", "Cu", "Cu", "Pd", "Pd", "Pd", "Pd", "Pd", "Pd", "Cu", "Cu", "Cu", "Cu", "Cu", "Cu", "Pd", "Pd", "Pd", "Pd", "Pd", "Pd", "Cu", "Cu", "Cu", "Cu", "Cu", "Cu", "Pd", "Pd", "Pd", "Pd", "Pd", "Pd", "Cu", "Cu", "Cu", "Cu", "Cu", "Cu"], "positions_angstrom": [[-2.04, -8.113, 5.503], [-2.078, -3.456, 5.503], [-2.002, -12.769, 5.503], [-0.279, -5.847, 5.5], [-0.317, -1.19, 5.5], [-0.241, -10.504, 5.5], [-3.591, -9.308, 6.032], [-3.629, -4.651, 6.032], [-3.553, -13.964, 6.032], [-1.161, -6.977, 6.558], [-1.199, -2.32, 6.558], [-1.123, -11.633, 6.558], [-4.554, -8.014, 7.081], [-4.592, -3.357, 7.081], [-4.516, -12.67, 7.081], [-2.671, -5.949, 7.081], [-2.709, -1.292, 7.081], [-2.633, -10.606, 7.081], [-0.248, -5.97, 8.253], [-0.286, -1.313, 8.253], [-0.21, -10.627, 8.253], [-2.083, -7.998, 8.256], [-2.121, -3.341, 8.256], [-2.045, -12.655, 8.256], [-3.616, -6.988, 8.725], [-3.654, -2.331, 8.725], [-3.578, -11.645, 8.725], [-1.186, -4.659, 9.477], [-1.225, -0.002, 9.477], [-1.148, -9.316, 9.477], [-2.878, -5.79, 9.826], [-2.916, -1.134, 9.826], [-2.84, -10.447, 9.826], [-4.36, -8.18, 9.826], [-4.398, -3.523, 9.826], [-4.322, -12.837, 9.826], [-1.912, -8.174, 11.214], [-1.932, -3.524, 11.22], [-1.886, -12.829, 11.218], [-0.427, -5.794, 11.214], [-0.453, -1.138, 11.217], [-0.406, -10.444, 11.219], [-3.607, -9.311, 11.53], [-3.634, -4.657, 11.529], [-3.677, 0.001, 11.544], [-1.17, -6.984, 12.326], [-1.184, -2.337, 12.329], [-1.155, -11.631, 12.329], [-4.523, -7.996, 12.757], [-4.531, -3.342, 12.768], [-4.513, -12.65, 12.759], [-2.718, -5.968, 12.756], [-2.728, -1.315, 12.757], [-2.71, -10.622, 12.767], [-0.271, -5.942, 13.974], [-0.278, -1.3, 13.976], [-0.268, -10.596, 13.987], [-2.069, -8.019, 13.975], [-2.071, -3.364, 13.987], [-2.06, -12.66, 13.977], [-3.621, -6.979, 14.375], [-3.619, -2.328, 14.393], [-3.622, -11.631, 14.393], [-1.146, -4.651, 15.288], [-1.226, 0.005, 15.161], [-1.194, -9.308, 15.287], [-2.839, -5.825, 15.508], [-2.832, -1.153, 15.495], [-2.857, -10.494, 15.549], [-4.403, -8.133, 15.508], [-4.384, -3.464, 15.549], [-4.408, -12.807, 15.495], [-1.992, -8.077, 17.655], [-5.147, -19.838, 17.657], [-0.777, -10.466, 17.728], [-2.819, -15.114, 17.758], [-4.324, -12.8, 17.757], [-1.462, -17.449, 17.726], [-3.21, -10.418, 17.65], [-4.42, -8.247, 17.523], [-1.866, -12.764, 17.787], [-3.931, -17.497, 17.65], [-5.277, -15.15, 17.786], [-2.719, -19.669, 17.522], [-4.363, -9.284, 19.879], [-1.177, -6.97, 19.998], [-2.766, -11.621, 19.896], [-4.377, -16.29, 19.896], [-1.122, -13.957, 19.932], [-2.783, -18.629, 19.877], [-1.914, -9.326, 19.866], [-3.627, -6.973, 19.569], [-5.207, -11.635, 19.931], [-1.936, -16.279, 19.93], [-3.572, -13.956, 19.915], [-5.231, -18.584, 19.867], [-2.802, -8.134, 22.073], [-4.34, -19.776, 22.073], [-1.149, -10.462, 22.073], [-2.745, -15.119, 22.073], [-4.398, -12.791, 22.073], [-1.092, -17.448, 22.073], [-3.6, -10.462, 22.073], [-5.252, -8.134, 22.073], [-1.947, -12.791, 22.073], [-3.543, -17.448, 22.073], [-5.195, -15.119, 22.073], [-1.89, -19.776, 22.073], [-4.426, -9.298, 24.171], [-1.178, -6.97, 24.171], [-2.773, -11.627, 24.171], [-4.369, -16.284, 24.171], [-1.12, -13.955, 24.171], [-2.716, -18.612, 24.171], [-1.976, -9.298, 24.171], [-3.628, -6.97, 24.171], [-5.224, -11.627, 24.171], [-1.918, -16.284, 24.171], [-3.571, -13.955, 24.171], [-5.167, -18.612, 24.171]]}, "notes_on_the_results": {"warnings": ["The first layer's atoms have moved sideways against one another by 0.5 Å in rms, so that layer has turned or rearranged under the rest of the film, and the results are for that structure. In PET-MAD this placing takes 0.64 J/m² to part, against a median of 0.59 for all 16."]}, "run_times": ["search of a film's placings with PET-MAD (120 atoms): 209 s on 16 vCPUs (AMD EPYC).", "r²SCAN+rVV10 relaxation of a slab, 5 runs (48 to 120 atoms): 52 to 593 s each on 16 vCPUs (AMD EPYC, Intel Xeon).", "r²SCAN+rVV10 levels of a slab (120 atoms): 94 s on 16 vCPUs (AMD EPYC)."]}